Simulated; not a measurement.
{"formula": "YPt3", "space_group": "Pm-3m", "property": "phonon-limited electrical resistivity", "method": {"name": "Harmonic phonons and their coupling to the electrons by linear response in PBEsol, with spin–orbit coupling, and then the Boltzmann equation, whose result our own script scales to the converged plasma energy", "program": "dft", "known_error": "In our tests on 16 heavy metals it gave 0.6 to 1.3 times the measured resistivities, and typically 0.85 times."}, "notes": ["The mesh of phonons stands for a supercell 12 Å wide. The electrons' smearing of 0.4 eV, with which the phonons were calculated, can hide a weak charge-density wave. For the sums over the Fermi surface, the phonons and their coupling were interpolated onto a much denser mesh.", "The wire is a square one along an edge of the cubic cell, whose walls scatter every electron diffusely. Wires in other directions may differ: in our two tests on cubic metals, they gave up to 7% more in NiAl, and about twice as much in ReO₃.", "In our tests on 19 superconductors, which were without spin–orbit coupling, λ in PBEsol missed the value inferred from experiment by a factor of 1.4 on average.", "It's in PBEsol since the DFT code's linear response in r²SCAN doesn't take spin–orbit coupling."], "caution": "Some of these results are doubtful; see the notes after them.", "structure": {"cell": {"a": 4.096}, "sites": [["Y", "1a", 0, 0, 0], ["Pt", "3c", 0, 0.5, 0.5]], "relaxed_in": "r²SCAN", "starting_structure": "a measured one from the Crystallography Open Database"}, "values": {"resistivity_300K_microohm_cm": 17, "resistivity_rise_300K_percent_per_K": 0.35, "resistivity_77K_microohm_cm": 3.3, "resistivity_of_8nm_wire_along_best_of_three_axes_300K_microohm_cm": 27, "current_weighted_mean_free_path_300K_nm": 9.0, "drude_lifetime_300K_fs": 14, "electronic_thermal_conductivity_by_wiedemann_franz_300K_W_per_m_K": 43, "plasma_energy_eV": 4.5, "root_mean_square_fermi_speed_1e6_m_per_s": 0.4, "states_of_both_spins_at_fermi_level_per_eV_per_atom": 0.82, "electron_phonon_coupling_lambda": 0.28, "transport_electron_phonon_coupling": 0.3, "phonon_energy_below_which_half_of_the_transport_coupling_lies_meV": 13, "phonon_energy_below_which_half_of_the_resistivity_at_77K_lies_meV": 12}, "ground_state": {"method": "r²SCAN", "program": "dft", "energy_above_hull_meV_per_atom": 0, "magnetic_order": "none"}, "notes_on_the_results": {"notes": ["The values aren't for the structure given, but for the one to which it relaxes again in PBEsol without spin–orbit coupling, where its volume is 2.4% smaller.", "The density of states is averaged over much less than 0.1 eV, and a mean over that range differs from it.", "In μΩ cm, the resistivity is 1207 times the transport coupling, λ_tr, over the square of the plasma energy in eV, times 0.98 for how fully 300 K excites the phonons, and times 0.98 for the rest: the current favours the states that scatter least, and the bands change within kT of the Fermi level. The rise with temperature and the value at 77 K are by Ziman's formula, which at 77 K lay 10 to 80% above the full Boltzmann equation in our tests.", "The mean free path isn't scaled to the converged plasma energy, and its convergence with the mesh for the Fermi surface wasn't checked. With an eighth of the points on the mesh for the Fermi surface, the resistivity comes out 3% higher, and the wire's differs by 10%. The full mesh's density of states is within 3% of the converged one. The phonons' own mesh wasn't refined. The phonons were calculated directly at none of the wavevectors that would double the primitive cell, so an instability there could be missed."]}, "run_times": {"this_property": ["PBEsol single point (4 atoms, 128 k-points): 4 s on 4 vCPUs (Intel Xeon 6975P-C).", "PBEsol relaxation, 2 runs (4 atoms): 7 s (9×9×9 k-mesh, 6 steps) and 8 s (3,456 k-points, 5 steps) on 4 vCPUs.", "PBEsol+SOC DFPT electron–phonon coupling with its ground state, Boltzmann resistivity and Eliashberg equations (4 atoms, 9×9×9 k-mesh, 3×3×3 q-mesh, 24×24×24 fine k- and q-mesh): 28 min on 60 vCPUs (Intel Xeon).", "Together these used 28 vCPU-hours."]}}